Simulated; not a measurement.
{"formula": "MnCoGe", "space_group": "P3m1", "property": "dilute substitutional solute", "of": {"solute": "Sn"}, "method": {"name": "r²SCAN supercell, relaxed in a fixed cell and corrected for its strain", "program": "dft", "known_error": "In pure non-magnetic metals, plain r²SCAN missed 22 measured heats of solution by 0.13 eV on average and up to 0.5, 32 changes of volume by 0.6 Å³ and up to 3.8, with transition metals' the worst, and 18 bindings with a vacancy by 0.07 eV and up to 0.2, and all three heats at saturation were 0.3 to 0.7 eV too high; no compound was checked; no magnet was checked in this functional."}, "notes": ["One atom of Sn took the place of one of Ge or Mn or Co in an antiferromagnetic supercell of 84 atoms that repeats every 10.7 Å, and the atoms were relaxed in the fixed cell. Each of six unlike sites was calculated.", "An element's sites are numbered in the order in which the structure lists them.", "The remaining notes are on the crystal's structure and ground state.", "r²SCAN puts the magnetic metals Cr, Fe and Co too low in energy beside many of their compounds, so one that has been made can seem unstable, most of all where that element is among its competing phases.", "r²SCAN can give a metal moments that are too large, or that the real one lacks, and can choose the wrong order.", "r²SCAN's large moments on Mn made several metals' volumes over 5% too large in our tests."], "caution": "The crystal's structure or ground state is in some doubt; see the notes after the results.", "structure": {"cell": {"a": 4.05, "c": 5.414}, "sites": [["Mn", "1a", 0, 0, 0], ["Mn", "1a", 0, 0, 0.4982], ["Co", "1b", "1/3", "2/3", 0.218], ["Co", "1c", "2/3", "1/3", 0.7158], ["Ge", "1b", "1/3", "2/3", 0.7558], ["Ge", "1c", "2/3", "1/3", 0.2599]], "relaxed_in": "r²SCAN", "starting_structure": "a calculated one from the Materials Project"}, "values": {"replaces": "Ge", "site": ["Ge", "1c", "2/3", "1/3", 0.2599], "heat_of_solution_from_its_element_eV": 0.79, "chemical_potential_of_the_replaced_atom_for_that_heat_from_its_element_eV": 0.0, "heat_of_solution_at_saturation_eV": 0.79, "change_of_volume_Å3_per_solute_atom": 7.9}, "ground_state": {"method": "r²SCAN", "program": "dft", "energy_above_hull_meV_per_atom": 66, "magnetic_order": "antiferromagnetic", "kind_of_order_is_decided_in_this_method": false}, "notes_on_the_results": {"notes": ["Its heat of solution on Ge2 is 0.79 eV, counted from grey Sn (space group Fd-3m). By these energies the host lies above a mixture of other phases, and so can't grow in equilibrium. The conditions that those would set stand in for its growth, with a chemical potential, counted from the element at 0 K, of 0.00 eV for Ge. The heat would be 0.87 eV on Ge1, 2.26 eV on Mn1, 2.30 eV on Mn2, 2.44 eV on Co1 and 2.53 eV on Co2. None of the compounds of Sn that were calculated would form first in that growth, so the heat at saturation is the same. The higher the heat at saturation, the less dissolves. The host lies 57 meV per atom above its competing phases of other formulas, and is taken as level with them for the chemical potentials, which is a convention: setting them by the host and some of those phases could move a heat by many times that much. r²SCAN puts grey tin about 0.1 eV too low beside the metal, which raises a heat that is counted from it.", "With the Sn on Ge2, relaxing moves the nearest atoms: 4 Co by 0.13 Å outwards; 6 Mn by 0.06 Å outwards. The Sn ends 0.03 Å off the site, and as nearest neighbours has 5 Co at 2.48 to 2.89 Å and 6 Mn at 2.75 to 2.78 Å. By the cell's stress and the host's bulk modulus, each atom of Sn would swell the crystal by 7.9 Å³, or 62% of a mean atom's volume. For the fixed cell's strain, 0.02 eV has been taken off its energy there. For a large misfit, larger cells changed the heats by up to 0.2 eV in our three tests, and may change them by more. The Sn has next to no moment.", "On Ge1 the Sn would change the volume by +7.7 Å³, and has 5 Co at 2.47 to 2.92 Å and 6 Mn at 2.77 Å. On Mn1 it would change the volume by +8.9 Å³, and has 6 Co at 2.63 to 2.77 Å, 2 Mn at 2.74 Å and 6 Ge at 2.80 to 2.92 Å. On Mn2 it would change the volume by +7.8 Å³, and has 6 Co at 2.60 to 2.79 Å, 2 Mn at 2.71 to 2.78 Å and 6 Ge at 2.82 to 2.87 Å. On Co1 it would change the volume by +19.4 Å³, ends 0.70 Å off the site, and has 3 Mn at 2.65 Å, 4 Ge at 2.66 to 2.69 Å and 3 Co at 3.00 to 3.03 Å.", "With the Sn on Co2, a check fails. It changes the moments of atoms over 5.0 Å away by up to 0.4 μB, so the supercell has left the crystal's magnetic state. That bears only on a much dearer site's figure.", "No site between the atoms was calculated. Each cell was relaxed again after the Sn had been pushed 0.3 Å off its place, so that no symmetry could hold it. That gained no more than 0.02 eV. A lower form may still have been missed. Zero-point motion and the entropy of vibrations are left out.", "The remaining notes are on the crystal's structure and ground state.", "The crystal's structure is within 0.1 Å of space group P6_3mc.", "The crystal's relaxation began in space group P6_3/mmc with 6 atoms in the primitive cell, and didn't keep that symmetry.", "The crystal lies 66 meV per atom above another structure of this formula, one built by analogy with a form of MnRhGe, in space group Ima2.", "Another structure of this formula, one from the Materials Project in space group Pnma, lies 45 meV per atom below the crystal.", "The magnetic order is undecided, since the lowest states are too close to rank with confidence.", "Against the structure on which the magnetic orders were first compared, the lowest one's relaxation strains the crystal by up to 1.4% and shifts atoms by up to 0.14 Å."]}, "run_times": {"this_property": ["Choice of a supercell: 3 s on 16 vCPUs (AMD EPYC).", "r²SCAN single point, 3 runs (12 atoms, 1,260 k-points, spin-polarised): 2.2 to 2.6 min each on 16 vCPUs (AMD EPYC), summing to 7.3 min.", "r²SCAN single point, 6 runs (84 atoms, 180 k-points, spin-polarised): 12 to 19 min each on 32 vCPUs (Intel Xeon), summing to 92 min.", "r²SCAN relaxation in a fixed cell, 18 runs (84 atoms, 18 k-points, spin-polarised): from 4.4 min (6 steps) to 13 min (10 steps) on 16 vCPUs (AMD EPYC), summing to 1.9 h.", "Together these used 82 vCPU-hours.", "Its runs, timed or not, include those on the perfect crystal, but not any shared ones behind its elements' energies and its competing phases."]}}